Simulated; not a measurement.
{"formula": "Sc4CO2N", "space_group": "I4/mmm", "property": "electric field gradients and quadrupole couplings", "method": {"name": "r²SCAN", "program": "dft", "known_error": "In our tests on 74 crystals, 83 quadrupole couplings of various elements lay typically 10% from the measured ones, and within 25% four times in five, though small ones can be far off."}, "notes": ["The gradients are for atoms at rest. Vzz is the tensor's principal value of largest size. A coupling is the size of eQVzz/h, for the isotope's tabulated quadrupole moment Q (Stone, IAEA, INDC(NDS)-0833, 2021). A site's number counts its element's sites in the structure's order."], "caution": "Some of these results are doubtful; see the notes after them.", "structure": {"cell": {"a": 4.522, "c": 8.97}, "sites": [["Sc", "4c", 0, 0.5, 0], ["Sc", "4e", 0, 0, 0.25], ["C", "2a", 0, 0, 0], ["O", "4d", 0, 0.5, 0.25], ["N", "2b", 0, 0, 0.5]], "relaxed_in": "r²SCAN", "starting_structure": "a calculated one from the Alexandria database"}, "values": {"sites": {"Sc1": {"Vzz_1e21_V_per_m2": 6.18, "asymmetry": 0.79, "Vzz_axis": "along c (towards a neighbouring O)", "isotope": "45Sc", "quadrupole_coupling_size_MHz": 32.9, "highest_NQR_line_MHz": 6.57}, "Sc2": {"Vzz_1e21_V_per_m2": -7.47, "asymmetry": 0.0, "Vzz_axis": "along c (along its bonds to C and N)", "isotope": "45Sc", "quadrupole_coupling_size_MHz": 39.7, "highest_NQR_line_MHz": 8.52}, "C": {"Vzz_1e21_V_per_m2": -0.05, "asymmetry": 0.0}, "O": {"Vzz_1e21_V_per_m2": -1.45, "asymmetry": 0.0, "isotope": "17O", "quadrupole_coupling_size_MHz": 0.895, "highest_NQR_line_MHz": 0.268}, "N": {"Vzz_1e21_V_per_m2": 0.75, "asymmetry": 0.0, "isotope": "14N", "quadrupole_coupling_size_MHz": 0.371, "highest_NQR_line_MHz": 0.278}}}, "ground_state": {"method": "r²SCAN", "program": "dft", "energy_above_hull_meV_per_atom": 25, "magnetic_order": "none"}, "notes_on_the_results": {"notes": ["At C, O and N, a coarser mesh of k-points may change the gradient by up to a quarter, or by 0.04 × 10²¹ V/m² where it is small."]}, "run_times": {"this_property": ["r²SCAN single point with electric field gradients (8 atoms, 4,500 k-points): 10 s on 16 vCPUs (AMD EPYC).", "r²SCAN single point with electric field gradients (8 atoms, 2,025 k-points): 15 s on 4 vCPUs (AMD EPYC).", "Together these used 3.7 vCPU-minutes."]}}